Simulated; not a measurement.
{"formula": "C15H15N3O5S", "space_group": "P-1", "property": "Bader charges", "method": {"name": "r²SCAN+rVV10, with Bader's analysis of the density", "program": "our DFT code", "known_error": "In our tests on over 100 crystals, our DFT code's and VASP's mean charges of an element differed by 0.01 e in the median, and by about 0.3 e at most, in perchlorates, where our DFT code's match a calculation with all the electrons."}, "notes": ["Sites are numbered by element in the order of the structure's list, and are given only where an element's atoms differ by 0.05 e or more.", "A Bader charge is not an oxidation state: in a salt it's usually smaller, and in an alloy it also counts how the atoms share the space.", "Our own script averages the atoms' charges, and gives any maximum of the density on a bond between two like atoms of a non-metal or metalloid to those atoms.", "The remaining notes are on the crystal's structure and ground state.", "In a crystal of molecules, the gap in r²SCAN+rVV10 was typically 35 to 45% narrower than by G₀W₀ in our tests."], "structure": {"cell": {"a": 8.861, "b": 9.334, "c": 9.479, "alpha": 88.52, "beta": 75.21, "gamma": 74.55}, "sites": [["C", "2i", 0.0057, 0.3033, 0.0261], ["C", "2i", 0.095, 0.6633, 0.1814], ["C", "2i", 0.1873, 0.666, 0.397], ["C", "2i", 0.2626, 0.4954, 0.5492], ["C", "2i", 0.295, 0.6268, 0.5851], ["C", "2i", 0.2986, 0.3673, 0.6254], ["C", "2i", 0.2937, 0.9392, 0.9274], ["C", "2i", 0.3178, 0.0121, 0.7975], ["C", "2i", 0.3707, 0.6339, 0.6946], ["C", "2i", 0.3709, 0.3756, 0.7381], ["C", "2i", 0.3951, 0.0976, 0.2491], ["C", "2i", 0.4078, 0.5056, 0.771], ["C", "2i", 0.4186, 0.1759, 0.1214], ["C", "2i", 0.4254, 0.844, 0.9668], ["C", "2i", 0.4738, 0.9947, 0.7092], ["H", "2i", 0.0345, 0.2133, 0.0979], ["H", "2i", 0.11, 0.3453, 0.9782], ["H", "2i", 0.0941, 0.606, 0.9155], ["H", "2i", 0.1188, 0.8512, 0.2827], ["H", "2i", 0.1627, 0.4495, 0.3767], ["H", "2i", 0.1728, 0.9542, 0.9973], ["H", "2i", 0.2152, 0.0809, 0.7636], ["H", "2i", 0.2378, 0.8439, 0.4914], ["H", "2i", 0.2718, 0.2666, 0.5975], ["H", "2i", 0.3155, 0.2508, 0.0926], ["H", "2i", 0.3999, 0.7341, 0.7189], ["H", "2i", 0.4006, 0.2781, 0.8006], ["H", "2i", 0.4054, 0.7858, 0.0676], ["H", "2i", 0.4664, 0.5072, 0.8583], ["H", "2i", 0.4943, 0.052, 0.6083], ["O", "2i", 0.0403, 0.7605, 0.089], ["O", "2i", 0.1133, 0.5301, 0.1745], ["O", "2i", 0.1122, 0.2683, 0.3796], ["O", "2i", 0.1233, 0.0325, 0.2691], ["O", "2i", 0.2135, 0.0355, 0.4911], ["N", "2i", 0.1303, 0.7375, 0.2881], ["N", "2i", 0.1974, 0.5242, 0.43], ["N", "2i", 0.2451, 0.7312, 0.488], ["S", "2i", 0.1954, 0.1103, 0.3558]], "relaxed_in": "r²SCAN+rVV10", "starting_structure": "a measured one from the Crystallography Open Database"}, "values": {"mean_charges_e": {"C": 0.31, "H": 0.17, "O": -1.33, "N": -1.35, "S": 3.4}, "charges_of_unlike_sites_e": {"C1": 0.39, "C2": 2.17, "C3": 1.74, "C4": 0.4, "C5": 0.4, "C6": 0.01, "C7": -0.03, "C8": -0.04, "C9": 0.02, "C10": -0.04, "C11": -0.21, "C12": -0.03, "C13": -0.02, "C14": -0.03, "C15": -0.04, "H1": 0.1, "H2": 0.06, "H3": 0.08, "H4": 0.56, "H5": 0.57, "H6": 0.09, "H7": 0.08, "H8": 0.56, "H9": 0.09, "H10": 0.08, "H11": 0.09, "H12": 0.05, "H13": 0.04, "H14": 0.04, "H15": 0.08, "O1": -1.16, "O2": -1.24, "O3": -1.41, "O4": -1.4, "O5": -1.41}, "mean_basin_volumes_Å3": {"C": 9.8, "H": 5.5, "O": 16.8, "N": 14.0, "S": 5.1}}, "ground_state": {"method": "r²SCAN+rVV10", "program": "our DFT code", "energy_above_hull_meV_per_atom": 191, "magnetic_order": "none"}, "run_times": {"this_property": ["Our DFT code, r²SCAN+rVV10 single point with Bader charges (78 atoms, 60 k-points): 94 s on 16 vCPUs (Intel Xeon)."]}}